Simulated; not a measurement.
{"formula": "GaSb2O6", "space_group": "P4_2/mnm", "property": "optical response and colour of a metal", "method": {"name": "r²SCAN", "program": "dft", "known_error": "In our tests on 21 metals, its reflectance near 633 nm missed the measured one by 4 percentage points in the median, but by 19 to 28 in copper, TiN and AuAl₂, and in an earlier test by 38 in VN."}, "notes": ["The spectrum is that of independent particles, without local fields or spin–orbit coupling. The free electrons' damping isn't calculated, but taken as 0.1 eV. The transitions between bands are smeared by 0.1 eV, and their lifetimes, which would smooth peaks and dips, are left out.", "A reflectance is a flat surface's at normal incidence, and the colour is that of its mirror reflection in daylight. They and ε are means over polarisations. The film is free-standing and has that mean ε, and the sunlight is AM1.5G. The sphere is far smaller than the wavelength, and a value for a range is a mean over photon energy. The dip is the lowest clear local minimum from 390 to 750 nm, and its place is only rough.", "The lowest plasmon is taken as the first energy at which ε₁ rises through zero with an ε₂ under 2, or under 5 if that zero is sharp. The strongest peak of energy loss can lie far higher."], "caution": "The crystal's structure or ground state is in some doubt; see the notes after the results.", "structure": {"cell": {"a": 4.715, "c": 9.469}, "sites": [["Ga", "2a", 0, 0, 0], ["Sb", "4e", 0, 0, 0.3329], ["O", "4f", 0.3026, 0.3026, 0], ["O", "8j", 0.3077, 0.3077, 0.336]], "relaxed_in": "r²SCAN", "starting_structure": "a calculated one from the Alexandria database"}, "values": {"unscreened_plasma_energy_of_free_electrons_eV": 2.96, "polarisation_of_plasmon_and_onset": "none, as they are those of the mean ε", "lowest_plasmon_eV": 1.49, "interband_onset_eV": null, "width_of_clear_window_above_plasmon_eV": 2.98, "reflectance_percent": {"450 nm": 10, "550 nm": 6, "633 nm": 3, "650 nm": 3}, "permittivity_at_633_nm": {"ε1": 1.9, "ε2": 0.53}, "dip_in_reflectance": {"wavelength_nm": 700, "reflectance_percent": 2}, "interband_ε2": {"0.5 eV": 3.1, "0.75 eV": 1.1, "1 eV": 0.92, "1.25 eV": 0.66, "1.5 eV": 0.53, "2 eV": 0.4, "3 eV": 0.77, "5 eV": 2.0}, "colour_CIELAB": {"L*": 28, "a*": -1, "b*": -16, "C*": 16}, "sunlight_absorbed_by_an_opaque_piece_percent": 71, "daylight_through_a_10_nm_film_percent": 95, "width_of_hyperbolic_range_eV": 0.0, "absorption_of_a_small_sphere_in_water_um2_per_um3": {"400 to 700 nm": 3.3, "700 to 1350 nm": 27}, "mean_interband_ε2_from_800_to_2500_nm": 1.0}, "ground_state": {"method": "r²SCAN", "program": "dft", "energy_above_hull_meV_per_atom": 117, "magnetic_order": "none"}, "notes_on_the_results": {"notes": ["The free electrons' plasma energy is 2.96 eV (3.0 across c and 2.9 along c). With the transitions between bands, the lowest plasmon lies at 1.49 eV, where the mean ε₁ rises through zero and ε₂, with the free electrons' part, is 0.80. By axis, the lowest plasmons are: 1.43 eV across c and 1.58 eV along c.", "Up to 8 eV, the mean ε₂ of the transitions between bands has local peaks of 0.87 at 3.7 eV and 3.0 at 6.3 eV. It is already over 1 at 0.3 eV, the lowest energy that is looked at, so no onset is given. But it falls under 1 higher up. Counting only energies below 5 eV, it stays there longest from 0.94 eV, and that stretch ends at 4.46 eV. It stays under 1 from the plasmon up to 4.46 eV, which is a clear window of 2.98 eV.", "Between 0.5 and 5 eV, a small sphere of it in water absorbs with its most prominent peak at 1.06 eV, where its cross-section for each volume is 65 μm² per μm³ and ε is −3.4 + 1.3i for the polarisation that absorbs most. The sphere's plasmon needs ε₁ near −3.5 and a small ε₂.", "From 1.43 eV to 1.57 eV, ε₁ is negative for one polarisation and positive for another. But to count as hyperbolic it has to be larger in size than ε₂ in both, and no such range is 0.05 eV wide. Within that stretch it comes nearest at 1.53 eV, where ε is 0.53 + 0.87i across c and −0.31 + 0.54i along c.", "The remaining notes are on the crystal's structure and ground state.", "By the formula's charges, its Sb has a partly filled s shell, so in the real crystal those ions may split into two valences and open a gap. In our tests BaBiO₃, SrBiO₃ and BiO₂ were metals with one Bi site, but had gaps in lower forms with two."]}, "run_times": {"this_property": ["r²SCAN single point with independent-particle optics (18 atoms, 294 k-points, 147-point k-mesh for the optics, 149 bands, k·p interpolation between the k-points): 76 s on 4 vCPUs (Intel Xeon)."]}}